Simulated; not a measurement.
{"formula": "NiV3O8", "space_group": "C2", "property": "lattice thermal conductivity", "of": {"temperature_K": 300}, "method": {"name": "the phonons' Boltzmann equation by relaxation times, with three-phonon and isotope scattering but none by spins, and wave-like tunnelling between branches, on forces from r²SCAN+U", "program": "The DFT code and phono3py 4.13, with our own scripts for the force constants", "known_error": "In our tests near 300 K, some in PBEsol, crystals that were too anharmonic for this method or had imaginary modes came out at 0.3 to 4 times the measured value."}, "notes": ["The crystal is taken as perfectly ordered, and any mixing of its elements on one kind of site, as in a solid solution, would usually lower the conductivity, and greatly if their masses differ widely.", "The forces are those of the antiferromagnetic state that was calculated, at 0 K. Heat that the spins carry is left out, and so is their scattering of phonons. That scattering would lower the lattice's part, above all where the spins are disordered. In our test at 300 K, MnF₂, MnO and MnTe, and NiO and Fe₂O₃ with a U, came out at 0.7 to 1.4 times their measured conductivities, but Cr₂O₃ at 3.4 times.", "An element's sites are numbered in the order in which the structure lists them.", "Wavevectors q are in the reciprocal axes of the conventional cell.", "The remaining notes are on the crystal's structure and ground state.", "In our tests on oxides, the gap in r²SCAN with a U missed measured ones by 0.5 eV on average, and was about as often too wide as too narrow.", "r²SCAN+U can choose the wrong magnetic order, or give one to a crystal that really has none."], "caution": "Some of these results are doubtful; see the notes after them.", "structure": {"cell": {"a": 8.132, "b": 7.558, "c": 7.542, "beta": 92.91}, "sites": [["Ni", "2a", 0, 0, 0], ["V", "2b", 0, 0.6321, 0.5], ["V", "4c", 0.1935, 0.327, 0.2481], ["O", "4c", 0.0666, 0.4998, 0.3257], ["O", "4c", 0.0772, 0.1556, 0.1871], ["O", "4c", 0.1679, 0.7672, 0.5732], ["O", "4c", 0.1999, 0.9001, 0.9188]], "relaxed_in": "r²SCAN+U (U = 2.4 eV on Ni and 1 eV on V)", "starting_structure": "a calculated one from the Alexandria database"}, "values": {"conductivity_W_per_m_K": null}, "ground_state": {"method": "r²SCAN+U", "program": "dft", "energy_above_hull_meV_per_atom": 117, "magnetic_order": "antiferromagnetic"}, "notes_on_the_results": {"notes": ["The conductivity isn't settled, since the fitted force constants give imaginary phonons, among them one of 28i cm⁻¹ at q = (0, 1/2, 0) (in the Brillouin zone of C2), with 63% of its kinetic energy on O (28% on O1 and 15% on O2), 26% on V (16% on V2 and 10% on V1) and 11% on Ni, so the crystal may be unstable at 0 K in this method, though the error from the fit or the k-points can be as large in a soft mode.", "With the imaginary modes simply left out, phono3py gives 1.9 W/(m K) at 300 K, as a mean over directions, with principal values from 1.7 to 2.3. That is by relaxation times and tunnelling, and without four-phonon scattering. It may be far off, and counts as no value. In our test in DFT, five real crystals with modes of up to 110i cm⁻¹ came out at 0.3 to 1.9 times their measured conductivities.", "Its harmonic spectrum, by frozen waves, leaves it unsettled whether any mode is imaginary. The lowest came out at 8i cm⁻¹ at the zone-boundary point q = (1, 0, 0).", "The remaining notes are on the crystal's structure and ground state.", "Another structure of this formula, one from the Materials Project in space group Cm, lies 57 meV per atom below the crystal.", "In rougher runs, whose k-points may differ, another magnetic order lies only 2.9 meV per magnetic atom above the one that is given, and has a gap in r²SCAN+U that is about 0.4 eV narrower."]}, "run_times": {"this_property": ["Drawing of randomly displaced supercells: 3 s on 4 vCPUs (AMD EPYC).", "r²SCAN+U single point, 74 runs (spin-polarised): from 36 s (72 atoms, 4 k-points) to 5.8 min (120 atoms, 3 k-points) on 16 vCPUs (AMD EPYC), summing to 2.4 h.", "PBEsol+U single point, 4 runs (24 atoms, spin-polarised): from 13 s (12 k-points, light settings) to 22 s (3×3×3 k-mesh) on 4 vCPUs (AMD EPYC), summing to 71 s.", "PBEsol+U single point, 2 runs (24 atoms, spin-polarised): 28 s (96 k-points) and 29 s (90 k-points) on 16 vCPUs (AMD EPYC).", "PBEsol+U search for the lowest filling of the orbitals, 2 runs (24 atoms, spin-polarised, light settings): 18 s (6 k-points) and 99 s (8 k-points) on 4 vCPUs (AMD EPYC).", "PBEsol+U relaxation, 2 runs (24 atoms, spin-polarised): 22 s (36 k-points, 2 steps) and 36 s (48 k-points, 9 steps) on 16 vCPUs (AMD EPYC).", "PBEsol+U single point with band energies, 3 runs (24 atoms, 90 k-points, spin-polarised): from 41 s (bands at 11 k-points) to 66 s (bands at 97 k-points) on 16 vCPUs (AMD EPYC), summing to 2.6 min.", "PBEsol+U DFPT permittivity and Born charges with their ground state (24 atoms, 48 k-points, 6×6×6 k-mesh for the field's response in a reduced basis, spin-polarised): 14 min on 16 vCPUs (AMD EPYC).", "phono3py, harmonic phonons, after a fit of force constants to given forces (12 atoms, 686 q-points): 3.9 min on 16 vCPUs (AMD EPYC).", "phono3py, phonon Boltzmann transport by relaxation times with three-phonon scattering, after a fit of force constants to given forces (12 atoms, 686 q-points): 7.8 min on 16 vCPUs (AMD EPYC).", "Together these used 47 vCPU-hours."]}}